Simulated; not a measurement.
{"formula": "Zr2Ni3Sn2", "space_group": "R3m", "property": "Bader charges", "method": {"name": "r²SCAN, with Bader's analysis of the density", "program": "our DFT code", "known_error": "In our tests on over 100 crystals, our DFT code's and VASP's mean charges of an element differed by 0.01 e in the median, and by about 0.3 e at most, in perchlorates, where our DFT code's match a calculation with all the electrons."}, "notes": ["Sites are numbered by element in the order of the structure's list, and are given only where an element's atoms differ by 0.05 e or more.", "A Bader charge is not an oxidation state: in a salt it's usually smaller, and in an alloy it also counts how the atoms share the space.", "Our own script averages the atoms' charges, and gives any maximum of the density on a bond between two like atoms of a non-metal or metalloid to those atoms.", "Electrons between the atoms, as in an electride, count as an atom's unless the density has a maximum there.", "The values leave out spin–orbit coupling."], "structure": {"cell": {"a": 4.373, "c": 21.562}, "sites": [["Zr", "3a", 0, 0, 0], ["Zr", "3a", 0, 0, 0.4936], ["Ni", "3a", 0, 0, 0.1211], ["Ni", "3a", 0, 0, 0.6218], ["Ni", "3a", 0, 0, 0.8779], ["Sn", "3a", 0, 0, 0.248], ["Sn", "3a", 0, 0, 0.746]], "relaxed_in": "r²SCAN", "starting_structure": "a calculated one from the Open Quantum Materials Database"}, "values": {"mean_charges_e": {"Zr": 1.53, "Ni": -0.81, "Sn": -0.32}, "charges_of_unlike_sites_e": {"Ni1": -0.96, "Ni2": -0.86, "Ni3": -0.61, "Sn1": -0.21, "Sn2": -0.43}, "mean_basin_volumes_Å3": {"Zr": 14.4, "Ni": 15.3, "Sn": 22.2}}, "ground_state": {"method": "r²SCAN", "program": "our DFT code", "energy_above_hull_meV_per_atom": 82, "magnetic_order": "none"}, "run_times": {"this_property": ["Our DFT code, r²SCAN single point with Bader charges (7 atoms, 864 k-points): 46 s on 4 vCPUs (AMD EPYC)."]}}